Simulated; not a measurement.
{"formula": "Sc3Hf2Sb3", "space_group": "P6_3/mcm", "property": "relaxed structure and formation energy", "method": {"name": "r²SCAN", "program": "dft", "known_error": "On compounds other than oxides and halides in our tests, it missed measured formation enthalpies by 0.06 eV per atom and volumes by 1.6% on average. Its competing phases and elements may have used any of our builds. Put on one zero, their energies agreed within 0.13 meV per atom in nine of ten, but about one magnetic run in fifty ended in another state."}, "notes": ["A learned potential took the relaxation's first steps, and DFT finished it. No distortion of lower symmetry was looked for, except any that an order of spins or orbitals brings, so the crystal may be unstable against one.", "The values with spin–orbit coupling rest on a further run, with no atom moved. All the others leave it out.", "The hull is built from a list of measured and predicted phases of these elements, in the same method. Most of those were relaxed by a learned potential and then loosely by DFT, which in a few left the potential's cell as it was.", "In our tests the cohesive energies of 22 transition metals missed by 0.4 eV per atom on average, and a compound carries its elements' errors in proportion.", "The states at the Fermi level are averaged over about 0.1 eV.", "The formation energy is relative to hcp Sc (ferromagnetic in r²SCAN, unlike the real metal; the moments lower that metal by about 40 meV per Sc atom), hcp Hf and rhombohedral Sb.", "Our list of phases has no other structure of this formula, so none was compared."], "structure": {"cell": {"a": 8.462, "c": 5.786}, "sites": [["Sc", "6g", 0.255, 0, 0.25], ["Hf", "4d", "1/3", "2/3", 0], ["Sb", "6g", 0.6162, 0, 0.25]], "relaxed_in": "r²SCAN", "before_relaxation": {"source": "a calculated one from the Alexandria database", "space_group": "P6_3/mcm", "cell": {"a": 8.477, "c": 5.814}, "sites": [["Sc", "6g", 0.2542, 0, 0.25], ["Hf", "4d", "1/3", "2/3", 0], ["Sb", "6g", 0.6148, 0, 0.25]]}}, "values": {"formation_energy_eV_per_atom": -0.819, "energy_above_hull_meV_per_atom": 42, "cohesive_energy_eV_per_atom": 4.87, "band_gap_eV": 0.0, "states_at_fermi_level_per_eV_per_atom": 0.49, "unenhanced_sommerfeld_coefficient_mJ_per_K2_per_mol_of_atoms": 1.16, "density_g_per_cm3": 7.93, "volume_Å3_per_atom": 22.42, "magnetic_order": "none", "formation_energy_with_spin_orbit_eV_per_atom": -0.817, "band_gap_with_spin_orbit_eV": 0.0, "states_at_fermi_level_with_spin_orbit_per_eV_per_atom": 0.5, "dimensions_of_bonding": 3, "is_polar": false, "nearest_neighbours_Å": {"Sc–Sb": 2.86, "Hf–Hf": 2.89}, "neighbours": {"Sc": "5 Sb (2 at 2.86, 1 at 3.06 and 2 at 3.09 Å), 4 Hf at 3.52 Å and 4 Sc at 3.61 Å", "Hf": "2 Hf at 2.89 Å, 6 Sb at 3.00 Å and 6 Sc at 3.52 Å", "Sb": "5 Sc (2 at 2.86, 1 at 3.06 and 2 at 3.09 Å) and 4 Hf at 3.00 Å"}, "shortest_distances_of_other_pairs_Å": {"Sb–Sb": 3.5}, "lowest_mixture_of_other_formulas": [{"formula": "ScSb", "space_group": "Fm-3m", "share_of_atoms": 0.5, "formation_energy_eV_per_atom": -1.121, "structure_is_from": "the Materials Project"}, {"formula": "ScHf2Sb", "space_group": "Cmcm", "share_of_atoms": 0.5, "formation_energy_eV_per_atom": -0.601, "structure_is_from": "Alexandria"}], "energy_above_that_mixture_meV_per_atom": 42}, "notes_on_the_results": {"notes": ["The relaxed crystal is itself among the listed phases, one from Alexandria.", "No lower state came from starting with parallel or opposed spins."]}, "run_times": {"relaxation_and_ground_state": ["The learned potential PET-MAD, first guess at the structure, which DFT may not use (16 atoms): 18 s on 4 vCPUs (AMD EPYC).", "r²SCAN single point, 9 runs: from 20 s (16 atoms, 324 k-points) to 1.8 min (32 atoms, 75 k-points, spin-polarised, light settings) on 4 vCPUs, summing to 7.2 min.", "r²SCAN single point, 3 runs (light settings): from 7 s (16 atoms, 150 k-points) to 50 s (32 atoms, 108 k-points, spin-polarised) on 16 vCPUs (AMD EPYC), summing to 73 s.", "r²SCAN relaxation (16 atoms, 175 k-points, 5 steps): 22 s on 16 vCPUs (Intel Xeon).", "r²SCAN single point with band energies (16 atoms, 175 k-points, bands at 78 k-points): 43 s on 4 vCPUs (AMD EPYC 9R45).", "r²SCAN single point with density of states (16 atoms, 80 k-points, 640-point k-mesh for the density of states): 62 s on 4 vCPUs (Intel Xeon Platinum 8259CL).", "r²SCAN+SOC single point with density of states (16 atoms, 80 k-points, 640-point k-mesh for the density of states): 60 s on 16 vCPUs (AMD EPYC).", "Together these used 78 vCPU-minutes."]}}